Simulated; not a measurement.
{"formula": "Ti2Pd8Sb", "space_group": "C2/m", "property": "electric field gradients and quadrupole couplings", "method": {"name": "r²SCAN", "program": "our DFT code", "known_error": "In our tests on 74 crystals, 83 quadrupole couplings of various elements lay typically 10% from the measured ones, and within 25% four times in five, though small ones can be far off."}, "notes": ["The gradients are for atoms at rest. Vzz is the tensor's principal value of largest size. A coupling is the size of eQVzz/h, for the isotope's tabulated quadrupole moment Q (Stone, IAEA, INDC(NDS)-0833, 2021). A site's number counts its element's sites in the structure's order.", "Spin–orbit coupling is left out, which can move the gradients at and beside Sb. In our tests it moved some heavy elements' by next to nothing, and Bi's in Bi₂Se₃ by over half."], "caution": "Some of these results are doubtful; see the notes after them.", "values": {"sites": {"Ti": {"Vzz_1e21_V_per_m2": 1.22, "asymmetry": 0.39, "isotope": "49Ti", "quadrupole_coupling_size_MHz": 7.27, "highest_NQR_line_MHz": 1.53}, "Pd1": {"Vzz_1e21_V_per_m2": 2.27, "asymmetry": 0.47, "isotope": "105Pd", "quadrupole_coupling_size_MHz": 36.2, "highest_NQR_line_MHz": 10.5}, "Pd2": {"Vzz_1e21_V_per_m2": 2.78, "asymmetry": 0.21, "isotope": "105Pd", "quadrupole_coupling_size_MHz": 44.3, "highest_NQR_line_MHz": 13.2}, "Pd3": {"Vzz_1e21_V_per_m2": -8.52, "asymmetry": 0.44, "isotope": "105Pd", "quadrupole_coupling_size_MHz": 136, "highest_NQR_line_MHz": 39.4}, "Pd4": {"Vzz_1e21_V_per_m2": 7.66, "asymmetry": 0.84, "isotope": "105Pd", "quadrupole_coupling_size_MHz": 122, "highest_NQR_line_MHz": 33.2}, "Sb": {"Vzz_1e21_V_per_m2": -9.65, "asymmetry": 0.73, "Vzz_axis": "at 18° to its shortest bond (to Pd)", "isotope": "121Sb", "quadrupole_coupling_size_MHz": 127, "highest_NQR_line_MHz": 35.0}}}, "structure": {"cell": {"a": 14.099, "b": 4.025, "c": 6.264, "beta": 105.77}, "sites": [["Ti", "4i", 0.2837, 0, 0.3398], ["Pd", "4i", 0.0987, 0, 0.465], ["Pd", "4i", 0.1796, 0, 0.9204], ["Pd", "4i", 0.3431, 0, 0.7767], ["Pd", "4i", 0.4569, 0, 0.2649], ["Sb", "2a", 0, 0, 0]], "relaxed_in": "r²SCAN", "starting_structure": "a calculated one from the Alexandria database"}, "ground_state": {"method": "r²SCAN", "program": "our DFT code", "energy_above_hull_meV_per_atom": 72, "magnetic_order": "none"}, "notes_on_the_results": {"notes": ["By Löwdin's projections, Sb's p orbital along the axis of Vzz holds 1.16 electrons, and the two across it 1.10 each on average. These counts move charge from anions to cations, so they compare only between sites with like neighbours, and to about 0.03 electron. In our tests an imbalance of under 0.2 electron followed the gradient poorly.", "The gradient at Pd1, Pd2, Pd3 and Pd4 is what is left of large parts that cancel. In our repeats of gradients over 0.3 × 10²¹ V/m² that passed our other checks, our DFT code's and VASP's sizes differed by over a quarter at 3 of 36 sites of Pd and 12 of 55 of Pt.", "At Ti, Pd1, Pd2, Pd3 and Pd4, a coarser mesh of k-points may change the gradient by up to a quarter, or by 0.04 × 10²¹ V/m² where it is small.", "Where the asymmetry is near 1, Vzz's sign and axis say little."]}, "run_times": {"this_property": ["Our DFT code, r²SCAN single point with electric field gradients, 2 runs (11 atoms): 28 s (576 k-points) and 51 s (1,250 k-points) on 16 vCPUs (Intel Xeon).", "Our DFT code, r²SCAN single point (11 atoms, 576 k-points): 43 s on 16 vCPUs (Intel Xeon).", "Together these used 33 vCPU-minutes."]}}